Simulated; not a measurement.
{"formula": "Zn2SnO4", "space_group": "P4_122", "property": "a dopant's or impurity's charge states, levels and formation energy", "of": {"defect": "Bi on Zn's site", "site": ["Zn", "4c", 0.2538, 0.2538, 0.375]}, "series": ["Guests on Zn's site in Zn2SnO4 (P4_122)", "Bi on Zn's site in different crystals"], "results": {"r²SCAN": {"method": {"name": "r²SCAN supercell at one k-point, searched from several starting structures in PBEsol, corrected for its size, and set against HSE06's band edges", "program": "VASP 6.6.1 for the supercells and the alignment of the band edges, and our DFT code for the host's permittivities, gap in HSE06 and competing phases, with our own scripts for the search, the relaxations and the size correction", "known_error": "As it's run here, against 16 measured levels of s and p elements on a site (12 in Si or Ge), this method was 0.09 eV off on average, or 7% of the gap (34% at worst), where guessing mid-gap is 31% off. That passed our mark. It gave no value for 2 more. The tests of the method as it's run here weren't blind: the calculation, and our rules for which values count, were refined after results on those cases had been seen, though nothing was fitted to them. Formation energies were checked only for 8 interstitial 3d metals in Si, and were 0.43 eV (16%) from measured ones on average, and mostly too low.", "formation_energies": "They are VASP's, all lowered by 0.05 eV, which is our DFT code's difference from it on single points at a charge of +1, each with its own elements. That is because VASP's PAW files here are lighter. At a charge of +3 the shifted energy still lies about 0.17 eV above our DFT code's."}, "values": {"host_band_gap_in_HSE06_eV": 3.27, "stable_charges": [3, 2, 1, 0], "further_charges_may_be_stable": true, "transition_levels": [{"charges": "+3/+2", "above_valence_band_eV": 0.26, "below_conduction_band_eV": 3.01}, {"charges": "+2/+1", "above_valence_band_eV": 0.82, "below_conduction_band_eV": 2.45}, {"charges": "+1/0", "rests_on": "a hydrogen-like model with r²SCAN's band mass", "above_valence_band_eV": 3.24, "below_conduction_band_eV": 0.03, "kind": "shallow donor"}], "formation_energy_with_fermi_level_at_valence_band_top_eV": {"+3": -2.62, "+2": -2.36, "+1": -1.54, "0": 1.7}, "formation_energy_with_fermi_level_in_mid_gap_eV": 0.1, "growth_for_these_energies": {"favours_the_defect": "most", "chemical_potentials_from_elements_at_0_K_eV": {"Bi": 0.0, "Zn": -1.03}, "in_equilibrium_with": ["the phases into which the crystal would decompose, in its place", "elemental Bi", "solid ZnO from the Materials Project", "solid Bi₂Sn₂O₇ from OQMD", "solid SnO₂ from the Materials Project"]}, "unpaired_electrons": {"+3": 0, "+2": 1, "+1": 0}, "capture_of_a_carrier": {"charge_before": 2, "captures": "electron", "zero_phonon_line_eV": 2.45, "relaxation_energy_eV": 0.58, "mean_phonon_energy_meV": 75, "huang_rhys_factor": 7.7, "classical_barrier_to_nonradiative_capture_eV": 1.52, "emission_peak_if_radiative_eV": 1.87, "emission_width_at_300_K_eV": 0.52}}, "bader_charges": {"method": "Bader's partition of r²SCAN's density in our DFT code, on VASP's structures and spins, in units of e. They are usually much smaller than formal charges.", "by_the_cell's_charge": {"+3": {"guest": 2.31, "atom_that_it_replaces": 1.35, "nearest_neighbours": [{"element": "O", "count": 4, "mean_charge": -1.17, "in_the_perfect_crystal": -1.31}]}, "+2": {"guest": 2.14, "atom_that_it_replaces": 1.35, "nearest_neighbours": [{"element": "O", "count": 4, "mean_charge": -1.22, "in_the_perfect_crystal": -1.31}]}, "+1": {"guest": 1.98, "atom_that_it_replaces": 1.35, "nearest_neighbours": [{"element": "O", "count": 4, "mean_charge": -1.3, "in_the_perfect_crystal": -1.31}]}}}, "second_code": {"method": "Our DFT code repeated the stable states in r²SCAN as single points on VASP's structures and spins, with its own PAW files and its own energies of the elements. It then searched each for a lower electronic state, with the spin free and the atoms held. The structures, the band edges, any change in a larger supercell and any hydrogen-like estimate are taken from the first calculation, so those aren't checked.", "levels_above_valence_band": {"(+3/+2)": {"VASP_eV": 0.26, "dft_eV": 0.35, "difference_as_percent_of_the_gap": 2.8}, "(+2/+1)": {"VASP_eV": 0.82, "dft_eV": 0.9, "difference_as_percent_of_the_gap": 2.4}}, "formation_energy_from_the_elements_in_mid_gap": {"VASP_eV": 1.18, "dft_eV": 1.13, "difference_as_percent": -4.5}, "search_by_charge": {"+3": "It found no state more than 0.05 eV lower.", "+2": "It found no state more than 0.05 eV lower.", "+1": "It found no state more than 0.05 eV lower."}}, "g0w0": {"method": "Our DFT code ran G₀W₀ from r²SCAN, without spin–orbit coupling, on the host's own cell, with a k-mesh of 3×3×2, and on the defect's closed shells, with the supercell's 112 sites and one k-point. A closed shell's quasiparticle gives the level with the atoms held, and our own code corrects that for the cell's size, taking its charge as a point. VASP's energy of the relaxation that follows is added where an electron leaves, and subtracted where one arrives. A level that takes several electrons at once is the mean of its steps. These levels weren't converged in the cell's size or checked against measurements, and a d or f level can depend strongly on the functional from which G₀W₀ starts.", "host's_gap_eV": 3.85, "levels": {"(+2/+1)": {"r²SCAN's_level_as_percent_of_HSE06's_gap": 25, "G₀W₀'s_level_above_its_valence_band_eV": 0.71, "as_percent_of_its_gap": 18, "steps": [{"from_charge": 1, "to_charge": 2, "G₀W₀'s_level_with_the_atoms_held_eV": 0.31, "r²SCAN's_relaxation_energy_eV": 0.41}]}}}}, "HSE06": {"method": {"name": "HSE06 supercell at one k-point, with the atoms relaxed from where r²SCAN left them after a search in PBEsol, and corrected for its size", "program": "Our DFT code, after the semilocal runs in VASP 6.6.1, with our own scripts for the search, the relaxations and the size correction", "known_error": "As it's run here, against 18 measured levels of s and p elements on a site (13 in Si or Ge), this method was 0.08 eV off on average, or 9% of the gap (36% at worst), and mostly too high, where guessing mid-gap is 32% off. That passed our mark. The tests of the method as it's run here weren't blind: the calculation, and our rules for which values count, were refined after results on those cases had been seen, though nothing was fitted to them."}, "values": {"host_band_gap_eV": 3.31, "stable_charges": [3, 2, 1, 0], "further_charges_may_be_stable": true, "transition_levels": [{"charges": "+3/+2", "above_valence_band_eV": 0.23, "below_conduction_band_eV": 3.08}, {"charges": "+2/+1", "above_valence_band_eV": 0.74, "below_conduction_band_eV": 2.57}, {"charges": "+1/0", "rests_on": "a hydrogen-like model with r²SCAN's band mass", "above_valence_band_eV": 3.28, "below_conduction_band_eV": 0.03, "kind": "shallow donor"}], "capture_of_a_carrier": {"charge_before": 2, "captures": "electron", "zero_phonon_line_eV": 2.57, "relaxation_energy_eV": 0.75, "mean_phonon_energy_meV": 75, "huang_rhys_factor": 10.0, "classical_barrier_to_nonradiative_capture_eV": 1.09, "emission_peak_if_radiative_eV": 1.82, "emission_width_at_300_K_eV": 0.59}}}, "DD-RSH-CAM": {"method": {"name": "DD-RSH-CAM supercell at one k-point, with the atoms relaxed from where r²SCAN left them after a search in PBEsol, and corrected for its size", "program": "Our DFT code, after the semilocal runs in VASP 6.6.1, with our own scripts for the search, the relaxations and the size correction", "known_error": "As it's run here, against 16 measured levels of s and p elements on a site (13 in Si or Ge), this method was 0.10 eV off on average, or 10% of the gap (42% at worst), and mostly too high, where guessing mid-gap is 31% off. That passed our mark. It gave no value for 2 more. The tests of the method as it's run here weren't blind: the calculation, and our rules for which values count, were refined after results on those cases had been seen, though nothing was fitted to them."}, "values": {"host_band_gap_eV": 4.78, "stable_charges": [3, 2, 1, 0], "further_charges_may_be_stable": true, "transition_levels": [{"charges": "+3/+2", "above_valence_band_eV": 1.3, "below_conduction_band_eV": 3.48}, {"charges": "+2/+1", "above_valence_band_eV": 1.81, "below_conduction_band_eV": 2.97}, {"charges": "+1/0", "rests_on": "a hydrogen-like model with r²SCAN's band mass", "above_valence_band_eV": 4.75, "below_conduction_band_eV": 0.03, "kind": "shallow donor"}], "capture_of_a_carrier": {"charge_before": 2, "captures": "electron", "zero_phonon_line_eV": 2.97, "relaxation_energy_eV": 0.86, "mean_phonon_energy_meV": 76, "huang_rhys_factor": 11.3, "classical_barrier_to_nonradiative_capture_eV": 1.28, "emission_peak_if_radiative_eV": 2.1, "emission_width_at_300_K_eV": 0.64}}}}, "agreement": "The functionals r²SCAN, HSE06 and DD-RSH-CAM agree that this defect can turn positive (a donor level), and that it is stable at a charge of +3, +2, +1 and 0. A level counts here however deep it is, and needn't dope the crystal. Further charges may be stable in each. Of the levels that can be compared, (+3/+2) differs most: r²SCAN, HSE06 and DD-RSH-CAM put it 8%, 7% and 27% of the way up their gaps, and differ by 20% of the gap. These results aren't independent: the hybrids start from r²SCAN's structures and spins, or from each other's, and try no other charge, and r²SCAN takes HSE06's band edges.", "formation_energy_from_the_elements_in_mid_gap": {"about": "The guest comes from its element at 0 K, and any atom that it replaces returns to its own, so no compound limits their chemical potentials. The Fermi level is in the middle of HSE06's gap, and each method has its own lowest charge there. The elements have r²SCAN's structures and magnetic orders in each method, but for weak moments and moves worth under 0.05 eV, and any change that r²SCAN found in a larger supercell is added in each. Unless it's noted otherwise, the r²SCAN and rev-vdW-DF2 values are VASP's, shifted by our DFT code's difference from it on single points in r²SCAN. The HSE06 value comes from the same code and supercells as its levels, with no dispersion forces. The rev-vdW-DF2 value comes from single points in VASP on r²SCAN's structures and spins, at each charge within 0.5 eV of the lowest in r²SCAN. HSE06's and rev-vdW-DF2's formation energies haven't been checked against measurements.", "r²SCAN": {"program": "VASP, shifted towards our DFT code", "charge": 1, "energy_eV": 1.13}, "HSE06": {"program": "our DFT code", "charge": 1, "energy_eV": 1.41, "by_charge_with_fermi_level_at_valence_band_top_eV": {"+3": -1.22, "+2": -0.99, "+1": -0.25}}, "rev-vdW-DF2": {"program": "VASP, shifted towards our DFT code", "charge": 1, "energy_eV": 1.01}, "agreement": {"on_the_sign": "they agree", "spread_eV": 0.4, "spread_as_percent_of_the_mean_size": 34}}, "explaining_quantities": {"about": "These are for the first supercell, and the charges that came out stable, except those whose energy is only an estimate. Each functional relaxes from the last one's structure, and stops once it's predicted to gain under 8 meV more (16 in r²SCAN, after its first step), so distances may be a few hundredths of an Å off its own minimum, or still the last one's. One k-point can split bonds that should be equal, by as much as 6% for a soft centre in a narrow gap, and so a splitting of that size doesn't show a real distortion. A guest's move off its site may be false too. Orbitals are Kohn–Sham ones at the supercell's one k-point, which misses the band edges, and count from that functional's own valence-band top with no correction for the cell's charge, so they aren't transition levels. The nearest atoms needn't all be bonded.", "host_band_edges_on_r²SCAN's_structure_with_the_mean_potentials_aligned": {"r²SCAN": {"valence_band_top_eV": 0.0, "conduction_band_bottom_eV": 2.01}, "HSE06": {"valence_band_top_eV": -0.96, "conduction_band_bottom_eV": 2.31}}, "host_static_permittivity_in_r²SCAN_principal_values": [10.9, 10.9, 10.9], "r²SCAN": {"moments_and_shares": "within VASP's atomic spheres", "nearest_atoms_of_the_replaced_atom_Å": {"O": [1.97, 1.97, 2.01, 2.02]}, "by_charge": {"+3": {"nearest_atoms_Å": {"O": [2.05, 2.06, 2.08, 2.1]}, "guest_off_its_site_Å": 0.02, "largest_move_of_a_host_atom_Å": 0.15, "the_cell's_moment_μB": 0, "highest_filled_orbital": {"eV": -0.11, "percent_on_the_guest": 0}, "lowest_empty_orbital": {"eV": 0.08, "percent_on_the_guest": 15}}, "+2": {"nearest_atoms_Å": {"O": [2.11, 2.11, 2.14, 2.14]}, "guest_off_its_site_Å": 0.03, "largest_move_of_a_host_atom_Å": 0.16, "the_cell's_moment_μB": 1, "moment_on_the_guest_μB": 0.07, "highest_filled_orbital": {"eV": -0.09, "percent_on_the_guest": 5}, "lowest_empty_orbital": {"eV": 0.37, "percent_on_the_guest": 15}}, "+1": {"nearest_atoms_Å": {"O": [2.16, 2.17, 2.2, 2.21]}, "guest_off_its_site_Å": 0.01, "largest_move_of_a_host_atom_Å": 0.21, "the_cell's_moment_μB": 0, "highest_filled_orbital": {"eV": 0.21, "percent_on_the_guest": 12}, "lowest_empty_orbital": {"eV": 2.8, "percent_on_the_guest": 2}}}}, "HSE06": {"moments_and_shares": "Hirshfeld's and Voronoi's, in our DFT code", "nearest_atoms_of_the_replaced_atom_Å": {"O": [1.98, 1.98, 2.02, 2.02]}, "by_charge": {"+3": {"nearest_atoms_Å": {"O": [1.98, 1.98, 2.0, 2.0]}, "guest_off_its_site_Å": 0.01, "largest_move_of_a_host_atom_Å": 0.15, "the_cell's_moment_μB": 0, "highest_filled_orbital": {"eV": -0.09, "percent_on_the_guest": 0}, "lowest_empty_orbital": {"eV": 1.58, "percent_on_the_guest": 24}}, "+2": {"nearest_atoms_Å": {"O": [2.08, 2.08, 2.11, 2.11]}, "guest_off_its_site_Å": 0.02, "largest_move_of_a_host_atom_Å": 0.13, "the_cell's_moment_μB": 1, "moment_on_the_guest_μB": 0.17, "highest_filled_orbital": {"eV": 0.28, "percent_on_the_guest": 19}, "lowest_empty_orbital": {"eV": 1.69, "percent_on_the_guest": 21}}, "+1": {"nearest_atoms_Å": {"O": [2.15, 2.17, 2.19, 2.2]}, "guest_off_its_site_Å": 0.01, "largest_move_of_a_host_atom_Å": 0.19, "the_cell's_moment_μB": 0, "highest_filled_orbital": {"eV": 0.68, "percent_on_the_guest": 17}, "lowest_empty_orbital": {"eV": 4.11, "percent_on_the_guest": 1}}}}, "DD-RSH-CAM": {"moments_and_shares": "Hirshfeld's and Voronoi's, in our DFT code", "nearest_atoms_of_the_replaced_atom_Å": {"O": [1.99, 1.99, 2.03, 2.03]}, "by_charge": {"+3": {"nearest_atoms_Å": {"O": [1.96, 1.97, 1.98, 1.98]}, "guest_off_its_site_Å": 0.02, "largest_move_of_a_host_atom_Å": 0.15, "the_cell's_moment_μB": 0, "highest_filled_orbital": {"eV": -0.09, "percent_on_the_guest": 0}, "lowest_empty_orbital": {"eV": 3.29, "percent_on_the_guest": 26}}, "+2": {"nearest_atoms_Å": {"O": [2.07, 2.07, 2.09, 2.1]}, "guest_off_its_site_Å": 0.02, "largest_move_of_a_host_atom_Å": 0.13, "the_cell's_moment_μB": 1, "moment_on_the_guest_μB": 0.15, "highest_filled_orbital": {"eV": 0.66, "percent_on_the_guest": 24}, "lowest_empty_orbital": {"eV": 3.39, "percent_on_the_guest": 22}}, "+1": {"nearest_atoms_Å": {"O": [2.15, 2.15, 2.2, 2.2]}, "guest_off_its_site_Å": 0.02, "largest_move_of_a_host_atom_Å": 0.18, "the_cell's_moment_μB": 0, "highest_filled_orbital": {"eV": 1.08, "percent_on_the_guest": 20}, "lowest_empty_orbital": {"eV": 5.6, "percent_on_the_guest": 1}}}}}, "structure": {"host": {"relaxed_in": "r²SCAN", "relaxed_by": "our DFT code", "cell": {"a": 6.133, "c": 8.615}, "sites": [["Zn", "4a", 0, 0.225, 0], ["Zn", "4c", 0.2538, 0.2538, 0.375], ["Sn", "4b", 0.5, 0.2339, 0], ["O", "8d", 0.0103, 0.2554, 0.7561], ["O", "8d", 0.2574, 0.4776, 0.9901]], "starting_structure": "a calculated one from the Alexandria database"}, "defect_in_r²SCAN": {"supercell_vectors_Å": [[6.133, 6.133, -8.615], [6.133, -6.133, -8.615], [-6.133, 6.133, -8.615]], "the_16_nearest_atoms_from_the_guest_by_charge_Å": {"+3": [["O", -1.66, -0.03, -1.2], ["O", -0.05, -1.7, 1.16], ["O", 1.7, -0.05, -1.2], ["O", -0.08, 1.75, 1.17], ["O", 2.91, 1.62, 0.96], ["O", 2.94, -1.6, 1.01], ["O", 1.61, 2.94, -0.99], ["O", -1.61, 2.96, -1.04], ["O", -1.47, 0.03, 3.23], ["O", 1.34, 0.05, 3.29], ["O", 0.02, -1.48, -3.27], ["O", 0.04, 1.35, -3.33], ["Sn", 1.56, -3.08, 1.09], ["Zn", -3.05, -1.62, -1.12], ["Zn", -1.63, -3.05, 1.09], ["Sn", -3.08, 1.57, -1.12]], "+2": [["O", -1.71, -0.03, -1.23], ["O", -0.03, -1.75, 1.18], ["O", -0.05, 1.77, 1.2], ["O", 1.75, -0.05, -1.24], ["O", 2.93, 1.61, 0.95], ["O", 1.62, 2.94, -1.0], ["O", 2.95, -1.62, 1.0], ["O", -1.61, 2.96, -1.05], ["O", -1.47, 0.02, 3.22], ["O", 1.34, 0.03, 3.28], ["O", 0.04, 1.34, -3.33], ["O", 0.03, -1.49, -3.28], ["Zn", -3.04, -1.62, -1.13], ["Zn", -1.61, -3.05, 1.08], ["Sn", -3.08, 1.55, -1.13], ["Sn", 1.56, -3.1, 1.09]], "+1": [["O", -0.01, -1.77, 1.24], ["O", -1.79, -0.02, -1.24], ["O", -0.02, 1.8, 1.26], ["O", 1.82, -0.03, -1.26], ["O", 1.63, 2.95, -0.98], ["O", 2.96, 1.63, 0.98], ["O", -1.62, 2.96, -1.03], ["O", 2.97, -1.62, 1.03], ["O", 0.04, -1.48, -3.26], ["O", 0.05, 1.35, -3.31], ["O", 1.36, 0.04, 3.32], ["O", -1.48, 0.03, 3.27], ["Zn", -1.6, -3.03, 1.11], ["Zn", -3.04, -1.6, -1.11], ["Sn", 1.55, -3.08, 1.11], ["Sn", -3.08, 1.54, -1.12]]}}}, "notes": {"on all the methods": ["Charges from +3 to +1 were calculated, in a supercell of 112 atoms whose images lie 12.2 Å apart. There, at one mean-value k-point, away from Γ, VASP relaxed 35 defect structures with PBEsol, and then, with r²SCAN, the best at each charge that the defect held. A relaxation stops, often at its first step in the second functional, once it is predicted to gain under 4 meV more in the first or 8 meV in the second (16 after its first step), and that gain is counted. One that runs out of steps may have up to 50 meV left. The size correction (after Kumagai and Oba) uses a static permittivity of 10.9. Of the structures in PBEsol, 12 began from random distortions on the reported site, at charges of +3, +2 and +1. Where PBEsol left other forms near the best there, the lowest few were relaxed in r²SCAN too. That stage found no clearly lower state that is counted. Each of two sites of Zn had its own search through the charges. The numbers here are for the site Zn2, on which the defect costs least in r²SCAN, to within 0.05 eV, at a charge of +1.", "With r²SCAN, VASP also ran the states that are stable or nearly so in a larger supercell, of 280 atoms whose images lie 16.2 Å apart, but at a charge of +3, a filled level lies too near an empty one there to be sure that it holds its electrons. So they all keep the first cell's energies, of which that state's is less sure than usual.", "The levels on the other site are only for information, and are from r²SCAN's energies, counted from HSE06's valence-band top. On Zn1 it costs 0.65 eV more in mid-gap, and has (+3/+2) at 1.02 eV; (+2/+1) at 1.27 eV; (+1/0) shallow, about 0.028 eV from the conduction-band bottom by a hydrogen-like model.", "Only the nearest neighbours are listed, so longer bonds may be left out.", "An element's sites are numbered in the order in which the structure lists them.", "Every value leaves out spin–orbit coupling, which in r²SCAN hardly changes the host's gap.", "The host was relaxed with its symmetry kept. On a coarser k-mesh that both codes took, VASP's gap with the supercell's PAW files differs from our DFT code's in HSE06 by −0.052 eV (−1.6%), and in DD-RSH-CAM by −0.070 eV (−1.5%). The conduction-band bottom is set by our DFT code's gap, so depths below it from VASP's cells would change by as much against VASP's own.", "DD-RSH-CAM's share of exact exchange comes from the electronic permittivity in r²SCAN, and wasn't made self-consistent. Fitted to the screening in the random-phase approximation on r²SCAN's bands, its inverse range is 1.46 Å⁻¹.", "The search can still miss a lower structure. In 91 settled defects of a random sample, twelve further random starting structures at each charge that they held lowered the least energy at some Fermi level by over 0.1 eV in 11, in r²SCAN's first supercell. The median of those falls was 0.4 eV (17% of the gap), and the largest 1.9 eV. Counting unstable charges too, 27 of 424 states fell by over 0.1 eV. This record's values include no such further random structures.", "To scale any error here, 0.1 eV is 3.1% of this crystal's gap in HSE06. The tests and other runs of ours that the methods' notes cite mostly used earlier builds of the programs."], "on r²SCAN": ["Aligned by the mean electrostatic potential, HSE06's valence-band top lies 0.96 eV below r²SCAN's, and its conduction-band bottom 0.30 eV above r²SCAN's, whose gap is 2.01 eV with the supercell's settings. Unless it is said below, a deep level stays put while those edges move, so its depth changes by that edge's shift.", "The level (+1/0) is shallow: no supercell had that charge, and a hydrogen-like model with a calculated band mass of 0.25 free-electron masses binds it by roughly 0.028 eV.", "At a charge of +3, it has 4 O at 2.05 to 2.10 Å, where Zn had 4 O at 1.97 to 2.02 Å. At a charge of +2, with one unpaired electron and 70% of the atoms' spin on four O and one Bi, it has 4 O at 2.11 to 2.14 Å, where Zn had 4 O at 1.97 to 2.02 Å. At a charge of +1, it has 4 O at 2.16 to 2.21 Å, where Zn had 4 O at 1.97 to 2.02 Å.", "These energies put the crystal 7 meV per atom above its competing phases of other formulas, which is within the functional's error, so it is taken as level with them, which narrows the chemical potentials' range or fixes them.", "At a charge of +2 the defect can capture an electron from the conduction-band bottom, which frees 2.45 eV. The atoms then move, by 1.0 amu^½ Å in mass-weighted distance, and give 0.58 eV to phonons, so the emission peaks at 1.87 eV. Of that relaxation, 0.26 eV is the correction for the cell's size, mostly for the ions' polarisation beyond it. The motion and its forces are only those within the cell. By the forces that set off that motion, the phonons' mean energy is 75 meV, and so the Huang–Rhys factor is 7.7. That makes the band 0.49 eV wide at half its height in the cold, and 0.52 eV at 300 K. The two states' parabolas cross 1.5 eV up, which is the classical barrier to capture without light. Any error in HSE06's gap passes into these energies. Stiff modes rule the phonons' mean energy, so the Huang–Rhys factor is a lower bound. In our tests of an earlier version of this method in GaN, emission peaks were 0.15 to 0.9 eV too low, or 4 to 26% of its gap.", "Spin–orbit coupling is left out, and could move a level in the 6p shell of Bi by half an eV or more, though hardly one in its 6s shell. No run was made at a charge of 0, so a deeper state there isn't ruled out. No run was made at a negative charge, since the search stops where PBEsol shows no level of the defect's own for more electrons, so such a state isn't ruled out. That near the valence-band top, and at so high a charge, (+3/+2) may not lie in the gap at all, given the error of the correction for the cell's size. No search was made for a distortion that traps its electron on the host's atoms, and one so light is taken to stay free.", "O₂ is taken as no richer than at 1000 K and 1 bar, and all else is at 0 K. With the Fermi level less than 1.54 eV above the valence-band top its energy is below zero, so it would form until it had pushed the Fermi level back.", "The size correction reaches 1.9 eV, so the energy at a charge of +3 is less sure. The level (+3/+2) lies inside r²SCAN's own valence band, and would leave the gap if it moved with that edge to HSE06's. The level (+2/+1) lies inside r²SCAN's own valence band, and would leave the gap if it moved with that edge to HSE06's. By this method, the last hole at a charge of +3 is bound hardly more deeply, if at all, than one that traps itself in the perfect crystal, which gains 0.42 eV with its self-interaction avoided. So it may belong or pass to the host, and that charge may not be stable. HSE06 often makes so wide a gap too narrow, by a few tenths of an eV or, in the widest, by over 2 eV, so levels may lie further from one edge or both than is given, and one just inside the true gap may be missed. The edges' error also passes into the formation energies of charged states, and of those with a shallow or localised carrier.", "The chemical potentials rest on energies at 0 K in r²SCAN, by our DFT code, of the elements, the host and any competing phases, each relaxed within its symmetry and searched for lower magnetic states in small cells. Those phases were picked from lists of known and predicted crystals by earlier calculations and learned potentials' estimates, so one may have been missed. Unmeasured cells that seem to be only the host with a little of the guest weren't counted."], "on HSE06": ["Our DFT code then relaxed the perfect cell and three of the defect's structures in HSE06, on the same lattice. The perfect cell's atoms moved by up to 0.02 Å, which gained 0.13 eV, and the defect's structures were given the same moves beforehand. The valence-band top and the gap of 3.31 eV are HSE06's by our DFT code for the crystal's own cell, whose atoms were relaxed likewise, but on a k-mesh and with its symmetry kept. That widened the gap by 0.04 eV.", "At each structure's end our DFT code searched for a lower electronic state, with the net spin free. The atoms were held in that search, so it can miss a state that is lower only once they have moved. For the states that count it found none more than 0.03 eV lower.", "As the Fermi level rises through the gap, the defect's charge goes from +3 to +2, then +1, then 0. (+3/+2) lies 0.23 eV above the valence-band top and 3.08 eV below the conduction-band bottom. (+2/+1) lies 0.74 eV above the valence-band top and 2.57 eV below the conduction-band bottom. (+1/0) is shallow: no supercell had that charge, and a hydrogen-like model with a calculated band mass of 0.25 free-electron masses binds it by roughly 0.028 eV. No negative state was found to be stable in the gap.", "Counting from the valence-band top, the study from r²SCAN's energies, in HSE06's gap of 3.27 eV on r²SCAN's structure, has (+3/+2) at 0.26 eV; (+2/+1) at 0.82 eV; (+1/0) shallow, about 0.028 eV from the conduction-band bottom by a hydrogen-like model.", "At a charge of +3, it has 4 O at 1.99 Å, where Zn had 4 O at 1.98 to 2.02 Å. At a charge of +2, with one unpaired electron and 82% of the atoms' spin on four O and one Bi, it has 4 O at 2.08 to 2.11 Å, where Zn had 4 O at 1.98 to 2.02 Å. At a charge of +1, it has 4 O at 2.15 to 2.20 Å, where Zn had 4 O at 1.98 to 2.02 Å.", "The defect's own relaxation in HSE06 gained 0.35 eV at +3, 0.09 eV at +2 and 0.03 eV at +1.", "At a charge of +2 the defect can capture an electron from the conduction-band bottom, which frees 2.57 eV. The atoms then move, by 1.1 amu^½ Å in mass-weighted distance, and give 0.75 eV to phonons, so the emission peaks at 1.82 eV. Of that relaxation, 0.27 eV is the correction for the cell's size, mostly for the ions' polarisation beyond it. The motion and its forces are only those within the cell. By the forces that set off that motion, the phonons' mean energy is 75 meV, and so the Huang–Rhys factor is 10. That makes the band 0.56 eV wide at half its height in the cold, and 0.59 eV at 300 K. The two states' parabolas cross 1.1 eV up, which is the classical barrier to capture without light. Any error in HSE06's gap passes into these energies. Stiff modes rule the phonons' mean energy, so the Huang–Rhys factor is a lower bound. This hybrid's light, as it's calculated here, wasn't checked against measurement.", "Spin–orbit coupling is left out, and could move a level in the 6p shell of Bi by half an eV or more, though hardly one in its 6s shell. No run was made at a charge of 0, so a deeper state there isn't ruled out. No run was made at a negative charge, since the search stops where PBEsol shows no level of the defect's own for more electrons, so such a state isn't ruled out. That near the valence-band top, and at so high a charge, (+3/+2) may not lie in the gap at all, given the error of the correction for the cell's size. No search was made for a distortion that traps its electron on the host's atoms, and one so light is taken to stay free.", "A shallow level's depth isn't the hybrid's own, since the model takes the mass and permittivity that the study in r²SCAN used. In the study in r²SCAN, the last hole at a charge of +3 is bound hardly more deeply, if at all, than one that traps itself in the perfect crystal, which gains 0.42 eV with its self-interaction avoided. So it may belong or pass to the host, and that charge may not be stable. HSE06 often makes so wide a gap too narrow, by a few tenths of an eV or, in the widest, by over 2 eV, so levels may lie further from one edge or both than is given, and one just inside the true gap may be missed."], "on DD-RSH-CAM": ["Our DFT code then relaxed the perfect cell and three of the defect's structures in DD-RSH-CAM, on the same lattice. The perfect cell's atoms moved by up to 0.04 Å, which gained 0.55 eV, and the defect's structures were given the same moves beforehand. The valence-band top and the gap of 4.78 eV are DD-RSH-CAM's by our DFT code for the crystal's own cell, whose atoms were relaxed likewise, but on a k-mesh and with its symmetry kept. That widened the gap by 0.08 eV. DD-RSH-CAM's share of exact exchange falls from 100% at short range to 24% at long range, which is the inverse of the crystal's electronic permittivity, and is half way between at 0.3 Å.", "At each structure's end our DFT code searched for a lower electronic state, with the net spin free. The atoms were held in that search, so it can miss a state that is lower only once they have moved. For the states that count it found none more than 0.03 eV lower.", "As the Fermi level rises through the gap, the defect's charge goes from +3 to +2, then +1, then 0. (+3/+2) lies 1.30 eV above the valence-band top and 3.48 eV below the conduction-band bottom. (+2/+1) lies 1.81 eV above the valence-band top and 2.97 eV below the conduction-band bottom. (+1/0) is shallow: no supercell had that charge, and a hydrogen-like model with a calculated band mass of 0.25 free-electron masses binds it by roughly 0.028 eV. No negative state was found to be stable in the gap.", "Counting from the valence-band top, the study from r²SCAN's energies, in HSE06's gap of 3.3 eV, has (+3/+2) at 0.26 eV; (+2/+1) at 0.82 eV; (+1/0) shallow, about 0.028 eV from the conduction-band bottom by a hydrogen-like model. That puts (+3/+2) 3.01 eV and (+2/+1) 2.45 eV below HSE06's conduction-band bottom.", "At a charge of +3, it has 4 O at 1.97 Å, where Zn had 4 O at 1.99 to 2.04 Å. At a charge of +2, with one unpaired electron and 87% of the atoms' spin on four O and one Bi, it has 4 O at 2.07 to 2.10 Å, where Zn had 4 O at 1.99 to 2.04 Å. At a charge of +1, it has 4 O at 2.15 to 2.20 Å, where Zn had 4 O at 1.99 to 2.04 Å.", "The defect's own relaxation in DD-RSH-CAM gained 0.66 eV at +3, 0.17 eV at +2 and 0.05 eV at +1.", "At a charge of +2 the defect can capture an electron from the conduction-band bottom, which frees 2.97 eV. The atoms then move, by 1.3 amu^½ Å in mass-weighted distance, and give 0.86 eV to phonons, so the emission peaks at 2.10 eV. Of that relaxation, 0.27 eV is the correction for the cell's size, mostly for the ions' polarisation beyond it. The motion and its forces are only those within the cell. By the forces that set off that motion, the phonons' mean energy is 76 meV, and so the Huang–Rhys factor is 11. That makes the band 0.60 eV wide at half its height in the cold, and 0.64 eV at 300 K. The two states' parabolas cross 1.3 eV up, which is the classical barrier to capture without light. Any error in DD-RSH-CAM's gap passes into these energies. Stiff modes rule the phonons' mean energy, so the Huang–Rhys factor is a lower bound. This hybrid's light, as it's calculated here, wasn't checked against measurement.", "Spin–orbit coupling is left out, and could move a level in the 6p shell of Bi by half an eV or more, though hardly one in its 6s shell. No run was made at a charge of 0, so a deeper state there isn't ruled out. No run was made at a negative charge, since the search stops where PBEsol shows no level of the defect's own for more electrons, so such a state isn't ruled out. No search was made for a distortion that traps its electron on the host's atoms, and one so light is taken to stay free.", "A shallow level's depth isn't the hybrid's own, since the model takes the mass and permittivity that the study in r²SCAN used. In the study in r²SCAN, the last hole at a charge of +3 is bound hardly more deeply, if at all, than one that traps itself in the perfect crystal, which gains 0.42 eV with its self-interaction avoided. So it may belong or pass to the host, and that charge may not be stable. In our tests on oxides of Zn, Cd or main-group metals, DD-RSH-CAM's gap was usually wider than the measured one, in nine of them by 0.7 eV on average. So this gap may be too wide, and levels may lie nearer one edge or both than is given."]}, "run_times": ["HSE06 single point, with a search for lower states, in our DFT code (112 atoms): 18 s on one H100.", "HSE06 relaxation, with a search for lower states, in our DFT code (112 atoms): 21 s on one H200.", "HSE06 band edges of the host in our DFT code (28 atoms): 30 s on 16 vCPUs (AMD EPYC).", "HSE06 relaxation of the host's own cell in our DFT code (28 atoms): 87 s on 8 vCPUs (AMD EPYC).", "HSE06 band edges of the host in our DFT code (28 atoms): 61 s on 8 vCPUs (AMD EPYC).", "HSE06 relaxation, with a search for lower states, in our DFT code, 3 runs (112 atoms): 841 to 2,656 s each on 16 vCPUs (AMD EPYC, Intel Xeon).", "DD-RSH-CAM single point, with a search for lower states, in our DFT code, 2 runs (112 atoms): 419 to 465 s each on 16 vCPUs (AMD EPYC).", "DD-RSH-CAM relaxation, with a search for lower states, in our DFT code, 4 runs (112 atoms): 544 to 2,741 s each on 16 vCPUs (AMD EPYC).", "DD-RSH-CAM band edges of the host in our DFT code (28 atoms): 41 s on 16 vCPUs (AMD EPYC).", "DD-RSH-CAM relaxation of the host's own cell in our DFT code (28 atoms): 169 s on 8 vCPUs (Intel Xeon).", "DD-RSH-CAM band edges of the host in our DFT code (28 atoms): 123 s on 8 vCPUs (AMD EPYC).", "HSE06 single point, with a search for lower states, in our DFT code (112 atoms): 325 s on 16 vCPUs (AMD EPYC).", "HSE06 single point of a reference in our DFT code, 2 runs (2 atoms): 28 to 30 s each on 8 vCPUs (AMD EPYC).", "r²SCAN single point, with a search for lower states, in our DFT code, 4 runs (112 atoms): 63 to 285 s each on 16 vCPUs (AMD EPYC, Intel Xeon).", "r²SCAN single point of a reference in our DFT code, 2 runs (2 atoms): 5 to 6 s each on 8 vCPUs (AMD EPYC).", "G₀W₀ of the host in our DFT code (28 atoms): 31 s on 16 vCPUs (AMD EPYC).", "G₀W₀ of a doped supercell in our DFT code (112 atoms): 236 s on 16 vCPUs (AMD EPYC)."]}